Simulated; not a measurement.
{"formula": "FeIr7", "space_group": "Fm-3m", "property": "relaxed structure and formation energy", "method": {"name": "r²SCAN", "program": "dft", "known_error": "On magnetic metals in our tests, it missed measured formation enthalpies by 0.08 eV per atom and volumes by 2% on average. Its competing phases and elements may have used one too. Put on one zero, their energies agreed within 0.13 meV per atom in nine of ten, but about one magnetic run in fifty ended in another state."}, "notes": ["A learned potential took the relaxation's first steps, and DFT finished it. No distortion of lower symmetry was looked for, except any that an order of spins or orbitals brings, so the crystal may be unstable against one.", "The values with spin–orbit coupling rest on a further run, with no atom moved and the spins started along c. All the others leave it out.", "The hull is built from a list of measured and predicted phases of these elements, in the same method. Most of those were relaxed by a learned potential and then loosely by DFT, which in a few left the potential's cell as it was.", "In our tests the cohesive energies of 22 transition metals missed by 0.4 eV per atom on average, and a compound carries its elements' errors in proportion.", "The states at the Fermi level are averaged over about 0.1 eV.", "A label such as Ir1 counts that element's sites, in the structure's order.", "The formation energy is relative to ferromagnetic bcc Fe and fcc Ir.", "Our list of phases has no other structure of this formula, so none was compared.", "r²SCAN puts the magnetic metals Cr, Fe and Co too low in energy beside many of their compounds, so one that has been made can seem unstable, most of all where that element is among its competing phases. In our tests, the formation energies of CoSb, Co₂P, Zr₂Co, HfCo₂, FeGe, FeSi and Cr₃Si lay about 0.1 to 0.2 eV per atom above measured ones, but those of Pt's alloys with Cr or Fe (CrPt₃, FePt, FePt₃ and Fe₃Pt) lay about as far below.", "r²SCAN can give a metal moments that are too large, or that the real one lacks, and can choose the wrong order."], "caution": "Some of these results are doubtful; see the notes after them.", "values": {"formation_energy_eV_per_atom": -0.071, "energy_above_hull_meV_per_atom": 0, "cohesive_energy_eV_per_atom": 6.89, "band_gap_eV": 0.0, "states_at_fermi_level_per_eV_per_atom": 0.73, "unenhanced_sommerfeld_coefficient_mJ_per_K2_per_mol_of_atoms": 1.72, "density_g_per_cm3": 20.73, "volume_Å3_per_atom": 14.03, "magnetic_order": "antiferromagnetic", "kind_of_order_is_decided_in_this_method": true, "net_moment_μB_per_formula_unit": 0.0, "formation_energy_with_spin_orbit_eV_per_atom": -0.077, "band_gap_with_spin_orbit_eV": 0.0, "states_at_fermi_level_with_spin_orbit_per_eV_per_atom": 0.74, "dimensions_of_bonding": 3, "is_polar": false, "nearest_neighbours_Å": {"Fe–Ir": 2.71, "Ir–Ir": 2.71}, "neighbours": {"Fe": "12 Ir at 2.71 Å [cuboctahedron]", "Ir1": "12 Ir at 2.71 Å [cuboctahedron]", "Ir2": "2 Fe at 2.71 Å and 10 Ir at 2.71 Å [cuboctahedron]"}, "lowest_mixture_of_other_formulas": [{"formula": "FeIr3", "space_group": "I4/mmm", "share_of_atoms": 0.5, "formation_energy_eV_per_atom": -0.099, "structure_is_from": "the Materials Project"}, {"formula": "Ir", "share_of_atoms": 0.5}], "energy_above_that_mixture_meV_per_atom": -22}, "structure": {"cell": {"a": 7.657}, "sites": [["Fe", "4a", 0, 0, 0], ["Ir", "4b", 0.5, 0.5, 0.5], ["Ir", "24d", 0, 0.25, 0.25]], "relaxed_in": "r²SCAN", "before_relaxation": {"source": "a calculated one from the Alexandria database", "space_group": "Fm-3m", "cell": {"a": 7.713}, "sites": [["Fe", "4a", 0, 0, 0], ["Ir", "4b", 0.5, 0.5, 0.5], ["Ir", "24d", 0, 0.25, 0.25]]}}, "notes_on_the_results": {"notes": ["The relaxed crystal is itself among the listed phases, one from Alexandria.", "In its magnetic order, a distortion strains the crystal by up to 0.3%, which is averaged out in the structure that is given."]}, "run_times": {"relaxation_and_ground_state": ["The learned potential PET-OMat, first guess at the structure, which DFT may not use (8 atoms): 12 s on 4 vCPUs (Intel Xeon).", "r²SCAN single point, 11 runs: from 4 s (8 atoms, 7×7×7 k-mesh, light settings) to 99 s (16 atoms, 392 k-points, spin-polarised) on 4 vCPUs, summing to 4.8 min.", "r²SCAN relaxation (8 atoms, 7×7×7 k-mesh, spin-polarised, 4 steps): 9 s on 4 vCPUs (Intel Xeon Platinum 8488C).", "r²SCAN relaxation, 2 runs (16 atoms, spin-polarised, 4 steps): 3 s (245 k-points) and 4 s (392 k-points) on one H100 GPU.", "r²SCAN single point with band energies (16 atoms, 392 k-points, bands at 100 k-points, spin-polarised): 4 s on one H100 GPU.", "r²SCAN single point with density of states (16 atoms, 108 k-points, 864-point k-mesh for the density of states, spin-polarised): 62 s on 4 vCPUs (Intel Xeon 6975P-C).", "r²SCAN+SOC single point with density of states (16 atoms, 108 k-points, 864-point k-mesh for the density of states): 5.6 min on 16 vCPUs (Intel Xeon).", "Together these used 1.9 vCPU-hours and 11 s of an H100."]}}